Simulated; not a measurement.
{"formula": "Cs2NpO2Cl4", "space_group": "C2/m", "property": "Bader charges", "method": {"name": "r²SCAN+U (U = 1 eV on Np), with Bader's analysis of the density", "program": "our DFT code", "known_error": "In our tests on over 100 crystals, our DFT code's and VASP's mean charges of an element differed by 0.01 e in the median, and by about 0.3 e at most, in perchlorates, where our DFT code's match a calculation with all the electrons."}, "notes": ["A Bader charge is not an oxidation state: in a salt it's usually smaller, and in an alloy it also counts how the atoms share the space.", "Our own script averages the atoms' charges, and gives any maximum of the density on a bond between two like atoms of a non-metal or metalloid to those atoms.", "The values leave out spin–orbit coupling.", "The remaining notes are on the crystal's structure and ground state.", "The ground state's moments on neptunium are the spins alone, without the orbital moments that spin–orbit coupling brings. The real moments on neptunium, and their order, may be quite different, or they may vanish.", "With spin–orbit coupling a gap in r²SCAN+U is usually too narrow, so it needn't be nearer the real one than the gap without.", "r²SCAN+U can choose the wrong magnetic order, or give one to a crystal that really has none."], "caution": "The crystal's structure or ground state is in some doubt; see the notes after the results.", "structure": {"cell": {"a": 11.988, "b": 7.691, "c": 5.871, "beta": 100.35}, "sites": [["Cs", "4i", 0.3344, 0, 0.6792], ["Np", "2a", 0, 0, 0], ["O", "4i", 0.1159, 0, 0.2304], ["Cl", "8j", 0.1, 0.2508, 0.7957]], "relaxed_in": "r²SCAN+U (U = 1 eV on Np)", "starting_structure": "a calculated one from the Alexandria database"}, "values": {"mean_charges_e": {"Cs": 0.89, "Np": 2.73, "O": -0.88, "Cl": -0.69}, "mean_basin_volumes_Å3": {"Cs": 38.3, "Np": 15.9, "O": 19.5, "Cl": 33.6}}, "ground_state": {"method": "r²SCAN+U", "program": "our DFT code", "energy_above_hull_meV_per_atom": 0, "magnetic_order": "ferromagnetic", "kind_of_order_is_decided_in_this_method": false}, "notes_on_the_results": {"notes": ["The remaining notes are on the crystal's structure and ground state.", "The magnetic order is undecided, since the lowest states are too close to rank with confidence.", "The gap depends on the order: in r²SCAN+U and on the same k-points, another state, with opposed spins and no net moment, has a gap that is 0.06 eV wider."]}, "run_times": {"this_property": ["Our DFT code, r²SCAN+U single point with Bader charges (9 atoms, 180 k-points, spin-polarised): 32 s on 16 vCPUs (Intel Xeon)."]}}